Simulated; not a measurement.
{"material": "amorphous C₇₈Si₁₂N₁₀ at 2.851 g/cm³", "nominal_atomic_percent": {"C": 78.0, "N": 10.0, "Si": 12.0}, "how_its_cells_were_made": "Learned potentials (NEPs) cooled 6 melts of about 100 atoms (starting temperature 4600 to 5200 K) at 11 to 180 K/ps, at the stated density. Of several coolings of each, the amorphous one of lowest energy was annealed by the learned potential PET-MAD. The amorphous ones were 6 from NEP89. VASP, in r²SCAN+rVV10 without spin, then relaxed each glass's atoms at 0 K. Springs hindered gas molecules from forming while it was hot. The density is an input. So fast a quench leaves far more dangling bonds than a real film has, and the composition may really crystallise or unmix.", "caution": "Some of these results are doubtful; see the notes after them.", "cell": "Number 2 of 6. One cell's values scatter about the glass's.", "atoms_in_the_cell": {"C": 78, "N": 10, "Si": 12}, "structure": {"method": "A learned potential's quench, last relaxed in r²SCAN+rVV10 by our DFT code.", "cubic_cell_side_angstrom": 9.373, "positions_angstrom": {"C": [[4.67, 2.62, 1.6], [2.83, 3.33, 4.81], [1.56, 1.08, 8.04], [7.59, 2.3, 1.31], [5.99, 7.79, 3.6], [3.78, 2.99, 3.7], [8.15, 8.97, 6.02], [7.04, 4.16, 0.43], [5.05, 0.4, 8.66], [5.6, 7.63, 2.29], [7.39, 2.89, 9.2], [2.28, 0.82, 5.75], [4.74, 7.03, 7.74], [8.36, 7.99, 9.26], [6.68, 9.37, 6.05], [8.83, 2.91, 8.76], [4.48, 8.21, 1.82], [7.48, 3.82, 1.7], [7.55, 0.21, 7.27], [3.85, 9.27, 7.71], [7.47, 6.5, 5.22], [6.06, 8.7, 8.84], [2.83, 0.52, 1.97], [2.86, 2.23, 5.76], [4.06, 7.87, 0.47], [0.11, 9.2, 4.04], [7.88, 4.23, 4.13], [1.52, 0.2, 3.74], [7.37, 8.8, 8.52], [3.64, 3.18, 2.33], [0.79, 1.02, 5.92], [5.38, 1.8, 8.71], [2.71, 0.52, 0.6], [0.68, 6.98, 3.58], [0.5, 2.94, 3.73], [5.69, 2.44, 5.19], [8.83, 2.41, 7.33], [1.81, 1.1, 2.77], [7.93, 1.59, 4.6], [8.65, 7.52, 5.68], [6.52, 2.46, 8.0], [6.3, 6.9, 6.07], [2.79, 0.81, 7.23], [3.73, 9.16, 9.19], [5.43, 3.56, 5.96], [7.95, 5.05, 5.22], [1.35, 3.81, 4.58], [8.46, 0.01, 2.96], [6.08, 3.72, 7.21], [6.07, 6.35, 0.39], [5.62, 8.31, 5.88], [8.56, 2.91, 4.36], [5.3, 7.44, 9.1], [0.56, 1.5, 7.16], [4.66, 2.68, 0.18], [6.81, 1.53, 5.63], [5.73, 6.2, 7.05], [1.57, 1.08, 0.02], [3.79, 9.08, 2.6], [3.98, 9.06, 4.0], [9.03, 6.94, 8.75], [5.55, 2.02, 2.62], [5.16, 8.47, 4.48], [6.79, 1.57, 2.32], [6.48, 5.2, 9.1], [0.97, 2.29, 2.46], [4.39, 8.17, 6.8], [7.51, 4.63, 2.82], [5.02, 2.32, 3.94], [3.22, 2.23, 7.06], [6.17, 4.98, 7.74], [7.47, 1.73, 7.06], [2.63, 9.16, 4.68], [8.97, 0.59, 5.18], [7.05, 5.96, 2.76], [6.28, 6.56, 1.71], [0.1, 7.79, 4.48], [6.97, 6.8, 3.87]], "N": [[3.16, 6.05, 4.85], [0.49, 4.99, 7.14], [1.89, 5.17, 2.27], [2.98, 6.87, 0.31], [1.9, 7.27, 7.06], [0.38, 5.98, 0.13], [2.03, 3.84, 9.36], [0.84, 7.54, 2.26], [7.57, 0.92, 3.3], [3.34, 4.83, 7.38]], "Si": [[0.02, 1.73, 0.88], [1.76, 5.51, 3.91], [3.05, 6.38, 8.04], [9.0, 8.58, 1.49], [1.62, 6.44, 1.22], [2.9, 7.58, 5.68], [9.26, 3.91, 5.96], [3.83, 4.66, 5.73], [0.53, 4.43, 8.72], [2.09, 3.62, 1.67], [0.28, 6.69, 7.05], [3.4, 3.47, 8.4]]}}, "density": {"method": "It's an input.", "g_per_cm3": 2.85}, "pressure": {"method": "The static pressure at that density, in r²SCAN+rVV10 by our DFT code.", "known_error": "It was within 1.5 GPa of VASP's in 19 films. It depends on the quench, and isn't a prediction of a deposited film's stress.", "caution": "Some of these results are doubtful; see the notes after them.", "gpa": 11.7, "notes_on_the_results": {"caution": ["At this density the quenched network is strongly compressed, so the values below aren't those of a film that is free of stress."]}}, "thermal_conductivity": {"method": "Calculated by the harmonic theory of Allen and Feldman, in r²SCAN+rVV10 without spin, by our plane-wave PAW DFT code. That relaxed the cell's atoms again at its volume, to 0.003 eV/Å, and found its force constants by perturbation theory, at 500 eV and the k-point (¼, ¼, ¼). They were interpolated to 4×4×4 wavevectors. The long-ranged forces of the Born charges are left out in this cell, where the filled and empty levels at that k-point, which may be a defect's, lie within 0.5 eV, and the levels there are smeared by 0.05 eV. A mode's diffusivity sums its couplings to the others by the heat flux, and we gave that sum's delta function a Gaussian's standard deviation of 2.6 meV, which is four spacings of the lower half of the modes. The modes have Bose–Einstein statistics, and the structure is frozen at every temperature. Anharmonicity, the long free paths of sound waves, any electrons' heat and a film's interfaces are left out.", "known_error": "It failed its check, and can read far too low. For 17 films of silicon nitride, silicon and carbon at room temperature, it gave a median 0.7 of the measured value, and 0.4 to 1.0 for eight in ten. It told them apart no better than one constant does. Hydrogenated silicon came out at a third of the measured value, and a bulk diamond-like carbon at under a tenth. Three carbon films read 0.8 to 1.5 at room temperature, and 0.4 to 0.9 at 100 K.", "cautions": ["Some of these results are doubtful; see the notes after them."], "at_300_k_w_per_m_k": 1.7, "along_x_y_and_z_at_300_k_w_per_m_k": [1.45, 1.56, 2.09], "by_temperature_w_per_m_k": {"100 K": 0.452, "150 K": 0.82, "200 K": 1.16, "250 K": 1.46, "300 K": 1.7, "400 K": 2.06, "500 K": 2.29, "600 K": 2.44}, "notes_on_the_results": {"cautions": ["In this cell, halving or doubling the Gaussian changes the value at 100 K by 25%."]}}, "notes_on_the_results": {"caution": ["Some or all of this glass's cells have partly unmixed, into domains about as wide as a cell. So the values can depend on the cell's size, and needn't be a uniform glass's."]}, "run_times": ["r²SCAN+rVV10 relaxation, perturbation theory and Allen–Feldman sums in our DFT code (100 atoms): 335 s on 16 vCPUs (AMD EPYC)."]}